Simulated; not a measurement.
{"material": "amorphous Hf₆₃Al₃₇ oxide", "family": "amorphous high-κ oxides", "design": {"base": "Hf", "second": "Al", "second_percent": 37, "third": null, "third_percent": 0, "fourth": null, "fourth_percent": 0, "nitrogen": 0}, "nominal_atomic_percent": {"Al": 13.14, "Hf": 22.38, "O": 64.48}, "method": "One cell of this glass, which learned potentials quenched from the melt and DFT then relaxed. One cell's values scatter about the glass's. Springs kept the hot anions from pairing. So fast a quench leaves more disorder than a real glass has, and the composition may really crystallise or unmix. VASP then calculated the cells in r²SCAN+rVV10 at one k-point, without spin. A cell counts as relaxed if no force is over 0.15 eV/Å. A learned potential proposes how the ions follow a strain or a field, and directions in which it slides are pinned. That can leave one cell's modulus a fifth too high. The moduli are Voigt's averages, an upper bound. Neighbours are counted within 1.32 times the cation's usual distance to its three nearest anions, and their means are over the cations. The mean bond length averages each kind of bond's median. The formation energy is from the elements' crystals and molecules, whose runs had their own cutoff and k-meshes, with no correction. The electrons' responses are plain r²SCAN's. The spectrum is of independent electrons on a finer mesh, with the empty bands raised by HSE06's shift. Tauc's line is fitted where α is 30,000 to 200,000 per cm, and no gap is given where it ends well below the cells' lowest transitions. The index is at 633 nm, from ε∞ in a finite field, with that spectrum's dispersion.", "check_against_measurements": {"summary": "Against measurements on dense films and bulk glasses of oxides and oxynitrides, this method's mean error, and its root-mean-square error in a change, were: density 1% low and 5% (45 cases); Young's modulus 18% low and 21% (29 cases); index 1% high and 3% (34 cases); dielectric constant κ 3% low and 37% (76 cases); Tauc gap 13% low and 23% (31 cases, and 1 with no value). Over amorphous materials of all sorts, they were 1% high and 2% for 50 bond lengths, and 1% high and 13% for 53 coordination numbers. No formation energy or thermal conductivity was compared.", "properties": {"density": {"bar": "met", "least_change_taken_as_resolved": "12%"}, "Young's modulus": {"bar": "missed, with an error in a change of 21% (23% among films), against a bar of 11% and 64% for predicting no change", "least_change_taken_as_resolved": "26%"}, "refractive index": {"bar": "missed, with an error in a change of 4.1% among films, against a bar of 3.5% and 19% for predicting no change", "least_change_taken_as_resolved": "7%"}, "dielectric constant κ": {"bar": "missed, with an error in a change of 37% (45% among films), against a bar of 15% and 90% for predicting no change", "least_change_taken_as_resolved": "57%"}, "Tauc gap": {"bar": "missed, with an error in a change of 23%, against a bar of 9% and 39% for predicting no change", "least_change_taken_as_resolved": "26%"}, "mean bond length": {"bar": "missed, with an error in a change of 2.7% among films, against a bar of 2% and 22% for predicting no change", "least_change_taken_as_resolved": "4%"}, "mean coordination number": {"bar": "missed, with an error in a change of 13% (15% among films), against a bar of 10% and 69% for predicting no change", "least_change_taken_as_resolved": "17%"}}}, "atoms_in_the_cell": {"Al": 12, "Hf": 22, "O": 62}, "density_g_per_cm3": 7.468, "youngs_modulus_gpa": 159.558, "mean_coordination": 5.618, "mean_bond_length_angstrom": 2.015, "formation_energy_ev_per_atom": -3.558, "static_dielectric_constant": 13.171, "refractive_index": 1.945, "tauc_gap_ev": 5.834, "bulk_modulus_gpa": 137.112, "shear_modulus_gpa": 61.084, "electronic_dielectric_constant": 3.69, "hse06_gap_between_levels_at_gamma_ev": 5.544, "failures": [], "structure_from_the_learned_potential": {"cubic_cell_side_angstrom": 10.547, "positions_angstrom": {"Al": [[1.701, 7.892, 6.386], [9.099, 4.998, 6.894], [4.227, 2.093, 1.468], [9.802, 7.931, 8.382], [1.898, 0.139, 1.824], [3.444, 6.363, 4.161], [7.34, 1.607, 0.929], [1.497, 2.889, 3.12], [5.858, 1.757, 5.528], [1.247, 4.881, 5.608], [9.629, 3.805, 1.337], [5.37, 6.503, 0.414]], "Hf": [[7.129, 9.742, 5.25], [8.409, 6.502, 2.179], [0.543, 10.527, 4.631], [5.401, 2.266, 8.829], [8.815, 9.997, 2.219], [3.365, 5.72, 8.121], [2.487, 5.163, 0.937], [1.491, 7.782, 2.609], [6.924, 9.422, 10.266], [4.8, 9.309, 2.33], [8.5, 2.735, 4.028], [4.228, 9.913, 7.618], [2.273, 8.202, 9.93], [10.169, 2.235, 6.929], [10.217, 0.252, 9.455], [1.905, 2.563, 10.06], [6.941, 7.248, 7.911], [2.841, 2.427, 6.199], [9.506, 7.539, 4.983], [5.979, 4.474, 2.735], [5.697, 4.631, 6.11], [8.055, 4.629, 9.584]], "O": [[8.05, 4.272, 2.606], [6.447, 6.233, 1.874], [9.797, 1.394, 5.002], [1.409, 0.972, 6.158], [8.184, 8.331, 1.283], [9.132, 3.615, 5.728], [3.174, 9.76, 9.275], [3.087, 8.957, 6.432], [5.755, 0.103, 6.394], [4.252, 2.032, 4.913], [2.726, 4.39, 9.523], [9.198, 3.73, 8.19], [0.756, 3.867, 0.538], [8.734, 0.146, 0.218], [0.357, 8.893, 9.452], [5.376, 8.326, 0.697], [6.195, 3.895, 9.469], [6.715, 6.382, 9.749], [7.993, 6.614, 4.139], [5.765, 8.867, 8.536], [7.834, 8.164, 6.283], [0.782, 1.813, 8.666], [9.142, 5.406, 0.605], [10.354, 3.321, 2.905], [4.466, 5.108, 1.305], [6.153, 2.772, 6.959], [4.869, 5.384, 4.316], [5.884, 2.627, 1.747], [1.215, 3.721, 6.934], [7.35, 5.408, 6.884], [3.819, 1.41, 7.703], [2.0, 3.663, 4.587], [2.512, 9.063, 1.315], [3.769, 6.681, 9.961], [10.508, 8.319, 6.805], [9.083, 6.313, 8.277], [8.439, 2.952, 0.255], [9.275, 0.66, 7.792], [2.772, 3.106, 1.858], [1.937, 7.124, 8.108], [6.012, 9.088, 3.86], [3.906, 2.089, 10.281], [0.335, 9.752, 2.433], [1.083, 8.454, 4.659], [5.082, 6.395, 7.276], [2.228, 5.839, 2.949], [8.5, 1.427, 2.385], [6.488, 0.936, 9.815], [6.544, 3.53, 4.536], [7.269, 1.141, 4.683], [3.546, 7.96, 3.381], [1.594, 1.118, 3.344], [8.282, 8.661, 8.948], [9.034, 9.518, 4.265], [1.381, 6.839, 0.741], [6.607, 10.446, 1.578], [10.323, 5.831, 5.801], [3.769, 0.507, 2.061], [1.131, 0.916, 0.455], [3.896, 4.101, 6.972], [10.183, 7.105, 3.023], [2.445, 6.259, 5.704]]}}, "structure_relaxed_by_dft": {"cubic_cell_side_angstrom": 10.524, "positions_angstrom": {"Al": [[1.686, 7.866, 6.376], [9.094, 4.987, 6.883], [4.219, 2.091, 1.459], [9.792, 7.926, 8.361], [1.885, 0.14, 1.82], [3.436, 6.353, 4.157], [7.316, 1.599, 0.928], [1.498, 2.866, 3.116], [5.853, 1.766, 5.494], [1.244, 4.866, 5.59], [9.599, 3.785, 1.337], [5.35, 6.49, 0.406]], "Hf": [[7.117, 9.729, 5.262], [8.385, 6.483, 2.163], [0.541, 10.488, 4.639], [5.397, 2.264, 8.802], [8.784, 9.973, 2.228], [3.342, 5.704, 8.087], [2.459, 5.142, 0.941], [1.483, 7.773, 2.598], [6.907, 9.39, 10.241], [4.8, 9.302, 2.323], [8.487, 2.732, 4.02], [4.216, 9.892, 7.607], [2.274, 8.181, 9.906], [10.143, 2.221, 6.914], [10.19, 0.259, 9.443], [1.908, 2.554, 10.021], [6.928, 7.223, 7.89], [2.836, 2.42, 6.188], [9.473, 7.517, 4.966], [5.959, 4.474, 2.728], [5.688, 4.619, 6.097], [8.044, 4.622, 9.558]], "O": [[8.034, 4.266, 2.586], [6.419, 6.233, 1.871], [9.785, 1.393, 4.987], [1.401, 0.965, 6.16], [8.139, 8.324, 1.283], [9.139, 3.625, 5.705], [3.187, 9.75, 9.279], [3.074, 8.929, 6.427], [5.73, 0.117, 6.38], [4.243, 2.037, 4.89], [2.715, 4.385, 9.503], [9.192, 3.716, 8.171], [0.751, 3.851, 0.541], [8.71, 0.139, 0.229], [0.362, 8.885, 9.433], [5.347, 8.307, 0.691], [6.177, 3.899, 9.448], [6.717, 6.379, 9.738], [7.972, 6.553, 4.135], [5.755, 8.844, 8.506], [7.82, 8.13, 6.266], [0.775, 1.8, 8.638], [9.133, 5.393, 0.598], [10.334, 3.306, 2.899], [4.445, 5.103, 1.298], [6.152, 2.763, 6.934], [4.856, 5.369, 4.308], [5.873, 2.629, 1.735], [1.227, 3.714, 6.924], [7.346, 5.378, 6.889], [3.798, 1.408, 7.695], [1.999, 3.649, 4.576], [2.503, 9.047, 1.311], [3.775, 6.677, 9.904], [10.48, 8.334, 6.78], [9.08, 6.302, 8.259], [8.417, 2.937, 0.246], [9.223, 0.662, 7.781], [2.765, 3.097, 1.849], [1.897, 7.106, 8.095], [6.038, 9.066, 3.84], [3.907, 2.089, 10.252], [0.334, 9.731, 2.436], [1.088, 8.407, 4.648], [5.072, 6.373, 7.254], [2.207, 5.825, 2.957], [8.477, 1.427, 2.378], [6.48, 0.937, 9.787], [6.536, 3.511, 4.52], [7.269, 1.136, 4.673], [3.549, 7.941, 3.367], [1.594, 1.104, 3.346], [8.27, 8.636, 8.934], [9.024, 9.504, 4.276], [1.381, 6.828, 0.735], [6.573, 10.433, 1.571], [10.317, 5.833, 5.803], [3.752, 0.51, 2.05], [1.117, 0.916, 0.452], [3.902, 4.074, 6.973], [10.138, 7.123, 3.0], [2.455, 6.234, 5.711]]}}, "run_times": ["melt and quench on the learned potential PET-MAD-S 1.6 (with VASP's single points, to correct its pressure), 4 runs (96 to 104 atoms): 3,769 to 6,631 s each on 4 vCPUs (AMD EPYC, Intel Xeon).", "r²SCAN+rVV10 relaxation in VASP, 6 runs (96 to 104 atoms): 254 to 632 s each on 16 vCPUs (AMD EPYC, Intel Xeon).", "r²SCAN response to a field in VASP, 4 runs (96 to 104 atoms): 673 to 1,090 s each on 16 vCPUs (AMD EPYC, Intel Xeon).", "r²SCAN+rVV10 force constants in VASP, 4 runs (96 to 104 atoms): 527 to 614 s each on 16 vCPUs (AMD EPYC).", "r²SCAN+rVV10 elastic constants in VASP, 6 runs (96 to 104 atoms): 765 to 1,370 s each on 16 vCPUs (AMD EPYC, Intel Xeon).", "HSE06 levels in VASP, 4 runs (96 to 104 atoms): 129 to 412 s each on 16 vCPUs (AMD EPYC, Intel Xeon).", "r²SCAN optical spectrum in VASP, 4 runs (96 to 104 atoms): 561 to 889 s each on 16 vCPUs (AMD EPYC, Intel Xeon).", "melt and quench on the learned potential PET-MAD-S 1.6, 2 runs (96 to 104 atoms): 3,373 to 3,674 s each on 4 vCPUs (Intel Xeon)."]}